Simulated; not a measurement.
{"formula": "Mg2GeSe4", "space_group": "Pnma", "property": "point defect", "of": {"defect": "Li on Mg's site", "site": ["Mg", "4c", 0.2312, 0.25, 0.4968]}, "method": {"name": "r²SCAN supercell at one k-point, searched from several starting structures in PBEsol, corrected for its size, and set against HSE06's band edges", "program": "VASP 6.6.1, with our DFT code for the band edges and the permittivity, and pydefect 0.10.1 for the correction", "known_error": "Twenty-four acceptors' levels were 0.26 eV from measured ones on average, and mostly too deep, and localised holes were up to 0.8 eV too deep; formation energies were 0.5 eV off for Schottky and Frenkel pairs, nearly all in halides, and a like calculation of neutral oxygen vacancies was 0.8 eV off."}, "notes": ["The remaining notes are on the crystal's structure and ground state.", "The gap in r²SCAN is typically 20 to 30% too narrow, by our tests."], "caution": "Some of these results are doubtful; see the notes after them.", "values": {"host_band_gap_eV": 2.43, "stable_charges": [1, 0, -1], "transition_levels": [{"charges": "+1/0", "above_valence_band_eV": 0.33, "below_conduction_band_eV": 2.1}, {"charges": "0/-1", "above_valence_band_eV": 0.4, "below_conduction_band_eV": 2.03, "kind": "hole localised at the defect"}], "formation_energy_with_fermi_level_at_valence_band_top_eV": {"+1": 0.63, "0": 0.96, "-1": 1.35}, "formation_energy_with_fermi_level_in_mid_gap_eV": 0.14, "growth_for_these_energies": {"favours_the_defect": "most", "chemical_potentials_from_elements_at_0_K_eV": {"Li": -2.26, "Mg": -2.99}, "in_equilibrium_with": ["elemental Se", "solid Ge₄Se₉ from the Materials Project", "solid Li₂MgGeSe₄ from Alexandria"]}, "unpaired_electrons": {"+1": 0, "0": 1, "-1": 0}, "capture_of_a_carrier": {"charge_before": 0, "captures": "electron", "zero_phonon_line_eV": 2.03, "relaxation_energy_eV": 0.43, "mean_phonon_energy_meV": 27, "huang_rhys_factor": 15.9, "classical_barrier_to_nonradiative_capture_eV": 1.51, "emission_peak_if_radiative_eV": 1.6, "emission_width_at_300_K_eV": 0.37}}, "structure": {"cell": {"a": 13.503, "b": 7.856, "c": 6.341}, "sites": [["Mg", "4a", 0, 0, 0], ["Mg", "4c", 0.2312, 0.25, 0.4968], ["Ge", "4c", 0.4116, 0.25, 0.9108], ["Se", "4c", 0.0709, 0.25, 0.748], ["Se", "4c", 0.4073, 0.25, 0.2787], ["Se", "8d", 0.168, 0.5157, 0.2458]], "relaxed_in": "r²SCAN", "starting_structure": "a calculated one from the Materials Project"}, "ground_state": {"method": "r²SCAN", "program": "our DFT code", "energy_above_hull_meV_per_atom": 0, "magnetic_order": "none"}, "notes_on_the_results": {"notes": ["Charges from +3 to −1 were calculated, in a supercell of 56 atoms whose images lie 10.1 Å apart. There, at one mean-value k-point, away from Γ, VASP relaxed 15 defect structures with PBEsol, and then, with r²SCAN, the best at each charge that the defect held. A relaxation stops, often at its first step in the second functional, once it is predicted to gain under 4 meV more in the first or 8 meV in the second, and that gain is counted. One that runs out of steps may have up to 50 meV left. The size correction (after Kumagai and Oba) uses a static permittivity of 9.8 to 11.5 by axis. Of two sites it is on the one that is lowest at a charge of −1, by 0.16 eV in PBEsol. Its other charges were started only there, and on another site its levels may differ.", "Aligned by the mean electrostatic potential, HSE06's valence-band top lies 0.34 eV below r²SCAN's, and its conduction-band bottom 0.22 eV above r²SCAN's, whose gap is 1.87 eV with the supercell's settings. Unless it is said below, a deep level stays put while those edges move, so its depth changes by that edge's shift.", "At the level (0/−1) the hole is localised on a pair of Se that were 3.63 Å apart. Its energy is taken from the orbital that it empties, in the distorted cell with that orbital filled, since r²SCAN would spread it out, and moves with the valence-band top from r²SCAN to HSE06.", "At a charge of −1, it has 6 Se at 2.65 to 2.85 Å, where Mg had 6 Se at 2.69 to 2.78 Å. At a charge of +1, it has 6 Se at 2.49 to 2.95 Å, where Mg had 6 Se at 2.69 to 2.78 Å, and lies 0.5 Å off the site, and 2 Se atoms have moved 0.8 to 0.9 Å off their sites, and two Se have formed a bond of 2.38 Å. At a charge of 0 the defect has the localised hole. It is shared by two Se, which close from 3.63 to 3.38 Å and hold 38% and 26% of its orbital.", "At a charge of 0 the defect can capture an electron from the conduction-band bottom, which frees 2.03 eV. The atoms then move, by 3.2 amu^½ Å in mass-weighted distance, and give 0.43 eV to phonons, so the emission peaks at 1.60 eV. Of that relaxation, 0.12 eV is the correction for the cell's size, mostly for the ions' polarisation beyond it. The motion and its forces are only those within the cell. By the forces that set off that motion, the phonons' mean energy is 27 meV, and so the Huang–Rhys factor is 16. That makes the band 0.25 eV wide at half its height in the cold, and 0.37 eV at 300 K. The two states' parabolas cross 1.5 eV up, which is the classical barrier to capture without light. Any error in HSE06's gap passes into these energies. Stiff modes rule the phonons' mean energy, so the Huang–Rhys factor is a lower bound. In our tests in GaN, this method's emission peaks were 0.15 to 0.9 eV too low.", "With the Fermi level less than 1.07 eV below the conduction-band bottom its energy is below zero, so it would form until it had pushed the Fermi level back.", "The charge 0 is stable by only 0.04 eV, which is within this method's error, so it may not be stable at all. This Li has no valence electron left to give once the defect's charge is −1, so at +1 the further holes are on the host's atoms. Only the nearest neighbours are listed, so longer bonds may be left out. HSE06 often makes so wide a gap too narrow, by a few tenths of an eV or, in the widest, by over 2 eV, so levels may lie further from one edge or both than is given, and one just inside the true gap may be missed. The edges' error also passes into the formation energies of charged states, and of those with a shallow or localised carrier.", "The remaining notes are on the crystal's structure and ground state.", "Learned potentials relaxed some other structures of this formula and put them higher, and DFT didn't calculate them, so one may still be lower."]}, "run_times": {"this_property": ["Our DFT code, r²SCAN single point (28 atoms, 18 k-points): 24 s on 4 vCPUs (AMD EPYC).", "Our DFT code, HSE06 single point with band energies (28 atoms, 18 k-points, bands at 1 k-point): 2.7 min on 32 vCPUs (AMD EPYC).", "Our DFT code, r²SCAN single point with band energies (28 atoms, 32 k-points, bands at 4 k-points): 13 s on 16 vCPUs (AMD EPYC).", "Our DFT code, r²SCAN DFPT Γ-point phonons, permittivity and Born charges with their ground state (28 atoms, 24 k-points, further k-points of its own for the field's response): 5.5 min on 16 vCPUs (AMD EPYC).", "pydefect, finite-size charge corrections, 23 runs: 2 to 4 s each on 4 vCPUs, summing to 67 s.", "Its runs, timed or not, include those on the perfect crystal, and any on an element, but not those behind its hull of competing phases."]}}